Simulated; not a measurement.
{"formula": "HfZrO4", "space_group": "P-1", "property": "vacancy", "of": {"defect": "Hf vacancy", "charge": 0}, "method": {"name": "r²SCAN supercell, relaxed in a fixed cell", "program": "dft", "known_error": "In 25 pure metals the vacancy's energy was 0.3 eV from the measured one on average and up to 1.1 eV off, and five vacancies other than O's in compounds with a gap were 0.2 to 1.1 eV too low; no alloy or metallic compound was checked, and of magnetic compounds only two oxides, whose O vacancies were 0.3 and 0.9 eV too high."}, "notes": ["Those differ slightly, which adds to the error of any difference between the runs, and can by itself fail a check.", "It is in a supercell of 96 atoms that repeats every 10.6 Å.", "In the compound the chemical potential of Hf is at most its element's, and wherever it is lower, the vacancy costs less by as much.", "Only the neutral defect was calculated, though in a crystal with a gap a charged one may cost less.", "The values leave out spin–orbit coupling.", "The remaining notes are on the crystal's structure and ground state.", "The gap in r²SCAN is typically 20 to 30% too narrow, by our tests."], "caution": "Some of these results are doubtful; see the notes after them.", "values": {"formation_energy_with_its_atom_put_in_its_element_eV": 15.33, "element_as": "hcp Hf (space group P6_3/mmc)", "change_of_net_moment_muB": 0.0}, "structure": {"cell": {"a": 5.134, "b": 5.204, "c": 5.313, "alpha": 89.89, "beta": 80.57, "gamma": 89.85}, "sites": [["Hf", "2i", 0.223, 0.4588, 0.2084], ["Zr", "2i", 0.2246, 0.0427, 0.7095], ["O", "2i", 0.0505, 0.7553, 0.9783], ["O", "2i", 0.052, 0.7404, 0.4781], ["O", "2i", 0.429, 0.1673, 0.3436], ["O", "2i", 0.4319, 0.3343, 0.8448]], "relaxed_in": "r²SCAN", "starting_structure": "an ordered model of a disordered alloy, made by putting other elements into a structure from the Materials Project or the Crystallography Open Database and relaxing it with the learned potential PET-OMat"}, "ground_state": {"method": "r²SCAN", "program": "dft", "energy_above_hull_meV_per_atom": 0, "magnetic_order": "none"}, "notes_on_the_results": {"notes": ["With no atom moved, it would take 20.50 eV in a run without spin, and perhaps far less with spin.", "Relaxing moves the nearest atoms: 7 O by between 1.06 Å inwards and 0.23 Å outwards. That counts only the distance from the site, and the whole move is up to 1.64 Å. The distances that shorten by 0.4 Å or more, to under 3.6 Å, are 1 O–O from 2.83 to 1.42 Å, 1 O–O from 2.56 to 1.45 Å, 1 O–Zr from 3.93 to 3.20 Å, 1 O–Zr from 4.55 to 3.31 Å, 1 O–Zr from 4.54 to 3.44 Å, 1 O–O from 2.78 to 2.33 Å and 2 more, which may include new bonds.", "The crystal's gap in r²SCAN is 4.31 eV, and the vacancy leaves 2.0 empty states in it, about 4.0 eV above the valence band. Its filled levels lie up to about 0.2 eV above the valence band.", "A learned potential (PET-OMat) gave DFT its first guess. It also pushed the atoms around this vacancy to look for other minima, and found 15 low ones, of which DFT took the five lowest. One of those led DFT to the form that counts. Such a search can miss a still lower one. Six further starting structures for DFT had a new bond or two between the vacancy's anions. Those gave no clearly lower form. Also relaxed: the same site from a starting structure with bonded anions, 0.70 eV higher (its largest move is O's 1.72 Å, its shortest new contact is O–O at 1.44 Å and its highest filled level lies about 0.4 eV above the valence band); the same site from another pushed guess, 0.89 eV higher (its largest move is O's 1.12 Å and its shortest new contact is O–O at 1.32 Å); the same site from another pushed guess, 1.22 eV higher (its largest move is O's 1.44 Å and its shortest new contact is O–O at 1.22 Å); the same site from another pushed guess, 1.99 eV higher; the same site from the undistorted crystal, 2.34 eV higher; the same site from a starting structure with bonded anions, 2.50 eV higher; the same site from a starting structure with bonded anions, 2.79 eV higher; the same site from a starting structure with bonded anions, 3.30 eV higher."]}, "run_times": {"this_property": ["The learned potential PET-OMat, relaxations of a supercell with a vacancy (95 atoms, 1 defect position): 2.4 min on 16 vCPUs (AMD EPYC).", "r²SCAN relaxation in a fixed cell, 19 runs (8 k-points): from 77 s (96 atoms, 6 steps) to 5.5 min (95 atoms, spin-polarised, 13 steps) on 16 vCPUs (AMD EPYC), summing to 62 min.", "r²SCAN single point, 26 runs (95 atoms): from 49 s (8 k-points) to 2.0 min (8 k-points, spin-polarised) on 16 vCPUs, summing to 37 min.", "r²SCAN single point, 2 runs (12 atoms): 8 s (64 k-points) and 12 s (144 k-points) on 4 vCPUs (AMD EPYC).", "r²SCAN single point, 2 runs (95 atoms, 8 k-points, spin-polarised): 3.7 to 4.6 min each on 16 vCPUs (AMD EPYC).", "Together these used 29 vCPU-hours.", "Its runs, timed or not, include those on the perfect crystal, but not any shared ones behind its element's energy."]}}